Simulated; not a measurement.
{"formula": "Tl2(SH)Cl", "space_group": "P2_1/m", "property": "spin–orbit splittings at the band edges", "method": {"name": "r²SCAN with spin–orbit coupling", "program": "dft", "known_error": "In our tests on 11 semiconductors with no atom heavier than tellurium, r²SCAN's split-off energies were typically 5% under the measured ones (in Carrier and Wei, arXiv:cond-mat/0403409), while its gaps are usually too narrow, and its spin splittings have had only one test against measurement (Sakano et al., arXiv:1205.3005)."}, "notes": ["The bands, and so the gap, were made self-consistent with spin–orbit coupling, with no atom moved.", "The crystal has an inversion, which with time reversal keeps every level twofold, so no band's spins are split.", "Coordinates of k are in the reciprocal axes of the conventional cell.", "The remaining notes are on the crystal's structure and ground state.", "Without spin–orbit coupling, the gap in r²SCAN+rVV10 of a halide of Tl or Pb is typically about 10% too narrow.", "With spin–orbit coupling a gap in r²SCAN+rVV10 is usually too narrow, so it needn't be nearer the real one than the gap without."], "caution": "The crystal's structure or ground state is in some doubt; see the notes after the results.", "structure": {"cell": {"a": 6.624, "b": 4.629, "c": 8.674, "beta": 111.68}, "sites": [["Tl", "2e", 0.1593, 0.25, -0.0452], ["Tl", "2e", 0.6764, 0.25, 0.4131], ["H", "2e", 0.6556, 0.25, 0.7365], ["S", "2e", 0.5517, 0.25, 0.8441], ["Cl", "2e", 0.0603, 0.25, 0.3222]], "relaxed_in": "r²SCAN+rVV10", "starting_structure": "a calculated one from the Alexandria database"}, "values": {"r²SCAN_gap_without_the_coupling_eV": 2.12, "r²SCAN_gap_with_the_coupling_eV": 1.89, "valence_top_at": "near k = (0.5, 0.4, −0.5)", "conduction_bottom_at": "near k = (0.23, 0, −0.33)", "valence_spin_splitting_meV": 0, "valence_spin_splitting_coefficient_α_eV_Å": 0, "conduction_spin_splitting_meV": 0, "conduction_spin_splitting_coefficient_α_eV_Å": 0}, "ground_state": {"method": "r²SCAN+rVV10", "program": "dft", "energy_above_hull_meV_per_atom": 22, "magnetic_order": "none"}, "notes_on_the_results": {"notes": ["Without the coupling, neither edge is a threefold level that lies clear of the other bands, so no split-off energy is given.", "The remaining notes are on the crystal's structure and ground state.", "The crystal's relaxation moved far from the starting structure."]}, "run_times": {"this_property": ["r²SCAN single point, 2 runs (10 atoms): 7 s (36 k-points) and 13 s (168 k-points) on 4 vCPUs (Intel Xeon).", "r²SCAN single point with band energies (10 atoms, 36 k-points, bands at 89 k-points): 5 s on 16 vCPUs (Intel Xeon).", "r²SCAN single point with band energies, 2 runs (10 atoms, 36 k-points): 11 s (bands at 47 k-points) and 12 s (bands at 45 k-points) on 4 vCPUs (Intel Xeon).", "r²SCAN+SOC single point with band energies (10 atoms, 36 k-points, with a search for the band edges over many further k-points): 10 s on 16 vCPUs (Intel Xeon).", "Together these used 6.9 vCPU-minutes."]}}